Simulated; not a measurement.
{"formula": "RbYS2", "space_group": "R-3m", "property": "point defect", "of": {"defect": "interstitial Rb"}, "method": {"name": "r²SCAN+rVV10 supercell at one k-point, searched from several starting structures in PBEsol, corrected for its size, and set against HSE06's band edges", "program": "VASP 6.6.1, with our DFT code for the band edges and the permittivity, and pydefect 0.10.1 for the correction"}, "notes": ["Charges from +1 to −1 were calculated, in a supercell of 48 atoms whose images lie 11.4 Å apart. There, at one mean-value k-point, away from Γ, VASP relaxed six defect structures with PBEsol, and then, with r²SCAN+rVV10, the best at each charge that the defect held. A relaxation stops, often at its first step in the second functional, once it is predicted to gain under 4 meV more in the first or 8 meV in the second, and that gain is counted. One that runs out of steps may have up to 50 meV left. The size correction (after Kumagai and Oba) uses a static permittivity of 7.2 to 12.4 by axis.", "Only its likeliest places were calculated, so a lower one may have been missed. Only the nearest neighbours are listed, so longer bonds may be left out. HSE06 often makes so wide a gap too narrow, by a few tenths of an eV or, in the widest, by over 2 eV, so levels may lie further from one edge or both than is given, and one just inside the true gap may be missed. The edges' error also passes into the formation energies of charged states, and of those with a shallow or localised carrier.", "The remaining notes are on the crystal's structure and ground state.", "The gap in r²SCAN+rVV10 is typically 20 to 30% too narrow, by our tests."], "values": {"host_band_gap_eV": 3.27, "stable_charges": [1, 0], "transition_levels": [{"charges": "+1/0", "above_valence_band_eV": 3.2, "below_conduction_band_eV": 0.07, "kind": "shallow donor"}], "formation_energy_with_fermi_level_at_valence_band_top_eV": {"+1": -0.07, "0": 3.12}, "formation_energy_with_fermi_level_in_mid_gap_eV": 1.56, "growth_for_these_energies": {"favours_the_defect": "most", "chemical_potentials_from_elements_at_0_K_eV": {"Rb": 0.0}, "in_equilibrium_with": ["elemental Rb"]}, "opposite_growth": {"chemical_potentials_from_elements_at_0_K_eV": {"Rb": -2.62}, "in_equilibrium_with": ["solid YS₂ (structure by analogy)"], "adds_to_formation_energy_eV": 2.62}}, "structure": {"cell": {"a": 4.046, "c": 22.828}, "sites": [["Rb", "3a", 0, 0, 0], ["Y", "3b", 0, 0, 0.5], ["S", "6c", 0, 0, 0.2313]], "relaxed_in": "r²SCAN+rVV10", "starting_structure": "a measured one from the Crystallography Open Database"}, "ground_state": {"method": "r²SCAN+rVV10", "program": "our DFT code", "energy_above_hull_meV_per_atom": 0, "magnetic_order": "none"}, "notes_on_the_results": {"notes": ["Aligned by the mean electrostatic potential, HSE06's valence-band top lies 0.37 eV below r²SCAN+rVV10's, and its conduction-band bottom 0.24 eV above r²SCAN+rVV10's, whose gap is 2.66 eV with the supercell's settings. Unless it is said below, a deep level stays put while those edges move, so its depth changes by that edge's shift.", "The level (+1/0) is shallow: no deeper state of its electron was found by a search that began in PBEsol, and a hydrogen-like model with a calculated band mass of 0.54 free-electron masses binds it by roughly 0.069 eV.", "At a charge of +1, it has 4 S at 2.96 to 3.02 Å, 3 Rb at 3.02 Å and 1 Y at 3.46 Å.", "With the Fermi level less than 0.07 eV above the valence-band top its energy is below zero, so it would form until it had pushed the Fermi level back."], "on_the_method": {"known_error": "This sort of defect wasn't checked systematically, but donors' levels deeper than 0.1 eV were 0.4 eV from measured ones on average, and anion vacancies' 0.6 eV; formation energies were 0.5 eV off for Schottky and Frenkel pairs, nearly all in halides, and a like calculation of neutral oxygen vacancies was 0.8 eV off."}}, "run_times": {"this_property": ["Our DFT code, r²SCAN single point, 2 runs (4 atoms): 4 s (100 k-points) and 6 s (392 k-points) on 4 vCPUs (AMD EPYC).", "Our DFT code, r²SCAN single point with band energies, 2 runs (4 atoms, 100 k-points): 4 s (bands at 8 k-points) and 6 s (bands at 68 k-points) on 4 vCPUs (AMD EPYC).", "Our DFT code, HSE06 single point (4 atoms, 100 k-points): 10 s on 16 vCPUs (AMD EPYC).", "Our DFT code, r²SCAN single point with band energies (4 atoms, 196 k-points, bands at 4 k-points): 5 s on 4 vCPUs (AMD EPYC).", "Our DFT code, r²SCAN DFPT Γ-point phonons, permittivity and Born charges with their ground state (4 atoms, 100 k-points, further k-points of its own for the field's response): 23 s on 4 vCPUs (AMD EPYC).", "pydefect, finite-size charge corrections, 6 runs: 2 s each on 4 vCPUs (AMD EPYC), summing to 12 s.", "Its runs, timed or not, include those on the perfect crystal, and any on an element, but not those behind its hull of competing phases."]}}